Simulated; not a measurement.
{"formula": "NiInCr4Se8", "space_group": "F-43m", "property": "Raman spectrum", "method": {"name": "harmonic modes at Γ, from force constants by displacements in r²SCAN", "program": "The DFT code, with our own scripts for the modes and their symmetries", "known_error": "In our tests on 11 magnets with a gap, ten of them with a U, half of 62 measured Raman lines were met within 1.2%, and nine in ten within 3.8%."}, "notes": ["Only a few kinds of bond are examined in naming a mode's motion, so it may also stretch others.", "The magnetic order has less symmetry than the atoms, and the modes are averaged over its domains, so any splitting that it causes is left out.", "Scattering by magnons is left out.", "The remaining notes are on the crystal's structure and ground state.", "r²SCAN's large moments can open a gap in a chalcogenide or pnictide of Fe, Co or Ni that is really a metal, as FeSe is, though a real gap may also be over twice as wide.", "r²SCAN can choose the wrong magnetic order, or give one to a crystal that really has none."], "caution": "The crystal's structure or ground state is in some doubt; see the notes after the results.", "values": {"lines_allowed_by_symmetry": 13, "strongest_line_cm-1": null, "strongest_line_percent_of_area": null, "strongest_line_efficiency_1e-9_per_cm_per_sr": null, "total_efficiency_1e-9_per_cm_per_sr": null, "lines": [{"frequency_cm-1": 83, "symmetry": "T2", "kinetic_energy_and_motion": "In 46%, Se 43%"}, {"frequency_cm-1": 106, "symmetry": "T2", "kinetic_energy_and_motion": "Se 44%, Ni 43%"}, {"frequency_cm-1": 145, "symmetry": "E", "kinetic_energy_and_motion": "Se 81%, Cr 19%"}, {"frequency_cm-1": 151, "symmetry": "E", "kinetic_energy_and_motion": "Se 92%"}, {"frequency_cm-1": 170, "symmetry": "T2", "kinetic_energy_and_motion": "Se 92%"}, {"frequency_cm-1": 190, "symmetry": "T2", "kinetic_energy_and_motion": "Ni 43%, Se 38%; stretches Ni–Se"}, {"frequency_cm-1": 199, "symmetry": "A1", "kinetic_energy_and_motion": "Se 84%, Cr 16%"}, {"frequency_cm-1": 226, "symmetry": "E", "kinetic_energy_and_motion": "Cr 72%, Se 28%; stretches Cr–Se"}, {"frequency_cm-1": 230, "symmetry": "T2", "kinetic_energy_and_motion": "Se 68%, In 28%"}, {"frequency_cm-1": 234, "symmetry": "A1", "kinetic_energy_and_motion": "Se 96%"}, {"frequency_cm-1": 258, "symmetry": "T2", "kinetic_energy_and_motion": "Cr 75%, Se 24%; stretches Cr–Se"}, {"frequency_cm-1": 275, "symmetry": "A1", "kinetic_energy_and_motion": "Cr 80%, Se 20%; stretches Cr–Se"}, {"frequency_cm-1": 285, "symmetry": "T2", "kinetic_energy_and_motion": "Cr 70%, Se 30%; stretches Cr–Se"}], "optical_modes_by_where_symmetry_allows_them": {"Raman": "3A1 + 3E", "Raman and infrared": "7T2", "neither Raman nor infrared": "3T1"}}, "structure": {"cell": {"a": 10.596}, "sites": [["Ni", "4a", 0, 0, 0], ["In", "4c", 0.25, 0.25, 0.25], ["Cr", "16e", 0.6304, 0.6304, 0.6304], ["Se", "16e", 0.3895, 0.3895, 0.3895], ["Se", "16e", 0.8693, 0.8693, 0.8693]], "relaxed_in": "r²SCAN", "starting_structure": "a calculated one, made by putting other elements into a structure from the Materials Project or the Crystallography Open Database and relaxing it with the learned potential PET-OMat"}, "ground_state": {"method": "r²SCAN", "program": "dft", "energy_above_hull_meV_per_atom": 0, "magnetic_order": "antiferromagnetic"}, "notes_on_the_results": {"notes": ["The lines' areas aren't calculated. The DFT code gives a magnet's only in a GGA, and in PBEsol without a U this one has no gap, or almost none.", "A separate calculation of its harmonic spectrum, by frozen waves, found no imaginary mode at its own wavevectors.", "The remaining notes are on the crystal's structure and ground state.", "In its magnetic order, a distortion strains the crystal by up to 1.8% and shifts atoms by up to 0.07 Å, which is averaged out in the structure that is given."]}, "run_times": {"this_property": ["r²SCAN finite-difference Γ-point phonons with their ground state (28 atoms, 64 k-points, spin-polarised): 14 min on 16 vCPUs (AMD EPYC).", "PBEsol single point (28 atoms, 3×3×3 k-mesh, spin-polarised): 37 s on 4 vCPUs (Intel Xeon).", "Together these used 3.8 vCPU-hours."]}}